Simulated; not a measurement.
{"formula": "C12H12N2O2", "space_group": "C2/c", "property": "orbital make-up of the electronic states", "method": {"name": "r²SCAN+rVV10, with Löwdin's projections of the states", "program": "our DFT code", "known_error": "In our tests on 61 crystals, our DFT code and VASP agreed within 0.05 eV on a centre and 1 point on a share nine times in ten, but another choice of orbitals often changes a share by 10 to 60% of itself, and typically moves a centre by 0.1 eV, or by 0.3 for an early metal's d and 0.7 for a metal's p."}, "notes": ["Our DFT code projects the states on free atoms' orbitals, made orthogonal by Löwdin's method, and our own script averages over energy, so counts and shares are approximate.", "A shell's centre is the mean energy of the middle 80% of its filled states, over all its element's atoms, and its marks are the means around their 10% and 90% points. Its count includes its share of the bonds, so a formally empty shell has one too.", "Energies are from the valence-band top, and states are counted down to −12 eV. A shell may have gaps between its marks, so its centre is a mean and needn't be a level. Weight in a distant band can pull a mark far out, and the centre too.", "The shares of the highest filled and the lowest empty state are means over any states that are degenerate with them. Those within 0.3 eV can differ, since a flatter band nearby can outweigh that state.", "The rest of the states lies in shells that aren't named, such as most elements' outer s, or in no orbital, as between the atoms.", "The remaining notes are on the crystal's structure and ground state.", "In a crystal of molecules, the gap in r²SCAN+rVV10 was typically 35 to 45% narrower than by G₀W₀ in our tests."], "caution": "Some of these results are doubtful; see the notes after them.", "structure": {"cell": {"a": 10.766, "b": 8.996, "c": 10.351, "beta": 105.93}, "sites": [["C", "8f", 0.033, 0.159, 0.3222], ["C", "8f", 0.0731, 0.2844, 0.5298], ["C", "8f", 0.1143, 0.0454, 0.3844], ["C", "8f", 0.1572, 0.1742, 0.5916], ["C", "8f", 0.1786, 0.0492, 0.5209], ["C", "8f", 0.2303, 0.4288, 0.9131], ["H", "8f", 0.0538, 0.3851, 0.5788], ["H", "8f", 0.1306, 0.0454, 0.8222], ["H", "8f", 0.1534, 0.4738, 0.8305], ["H", "8f", 0.2112, 0.1885, 0.6958], ["H", "8f", 0.1879, 0.3763, 0.986], ["H", "8f", 0.219, 0.1572, 0.1276], ["O", "8f", 0.0765, 0.3749, 0.1568], ["N", "8f", 0.0084, 0.2756, 0.3972]], "relaxed_in": "r²SCAN+rVV10", "starting_structure": "a measured one from the Crystallography Open Database"}, "values": {"filled_shells": {"C 2p": {"electrons_per_atom": 2.8, "centre_eV": -5.13, "lower_mark_eV": -9.1, "upper_mark_eV": -1.6}, "H 1s": {"electrons_per_atom": 0.7, "centre_eV": -5.6, "lower_mark_eV": -9.3, "upper_mark_eV": -3.5}, "O 2p": {"electrons_per_atom": 4.5, "centre_eV": -2.5, "lower_mark_eV": -7.5, "upper_mark_eV": -0.2}, "N 2p": {"electrons_per_atom": 2.4, "centre_eV": -6.99, "lower_mark_eV": -10.8, "upper_mark_eV": -3.3}}, "shares_within_0.3_eV_of_the_valence_band_top_percent": {"O 2p": 53, "C 2p": 37, "N 2p": 7, "H 1s": 2, "the rest": 1}, "shares_within_0.3_eV_of_the_conduction_band_bottom_percent": {"C 2p": 61, "N 2p": 20, "O 2p": 12, "H 1s": 2, "the rest": 5}, "shares_of_the_highest_filled_state_percent": {"O 2p": 55, "C 2p": 36, "N 2p": 6, "H 1s": 1, "the rest": 1}, "shares_of_the_lowest_empty_state_percent": {"C 2p": 55, "N 2p": 24, "O 2p": 13, "H 1s": 3, "the rest": 5}}, "ground_state": {"method": "r²SCAN+rVV10", "program": "our DFT code", "energy_above_hull_meV_per_atom": 303, "magnetic_order": "none"}, "notes_on_the_results": {"notes": ["What a shell has below the lowest energy that is counted, as in the 2s bands of N, O and F, is left out, so its count can be short. That limit may run through a band here, so the marks and centres of N 2p may depend on it.", "The remaining notes are on the crystal's structure and ground state.", "Its volume ends 6% smaller than in the measured structure from which it began. The calculation leaves out thermal and zero-point expansion."]}, "run_times": {"this_property": ["Our DFT code, r²SCAN+rVV10 single point with density of states (56 atoms, 48 k-points, 384-point k-mesh for the density of states): 37 s on 16 vCPUs (AMD EPYC)."]}}